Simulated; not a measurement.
{"formula": "Li3MnN2", "space_group": "Cmcm", "property": "magnetic ground state among collinear orders", "method": {"name": "r²SCAN", "program": "dft", "known_error": "On metals of V to Ni other than oxides and halides in our tests, it told rightly whether a magnet has a net moment or is an antiferromagnet in 82 of 96, made strong magnets' net moments 14% too large on average, and gave moments to 13 of 22 that have no magnetic order. Its competing phases and elements may have used any of our builds. Put on one zero, their energies agreed within 0.13 meV per atom in nine of ten, but about one magnetic run in fifty ended in another state."}, "notes": ["The moments are spins alone, and a site's is that within a sphere whose radius is about 0.4 of its atom's shortest bond.", "A label such as N2 counts that element's sites, in the structure's order.", "Plain r²SCAN's moments in the antiferromagnetic metals that we tested were about right where the measured ones are large, but 1 to 2 μB too high where those are about 2 μB or less. Plain r²SCAN also gives moments, small or large, to many metals that have no magnetic order."], "caution": "Some of these results are doubtful; see the notes after them.", "structure": {"cell": {"a": 6.966, "b": 6.247, "c": 5.861}, "sites": [["Li", "4c", 0, 0.2358, 0.25], ["Li", "8e", 0.302, 0, 0], ["Mn", "4c", 0, 0.8359, 0.25], ["N", "4a", 0, 0, 0], ["N", "4c", 0, 0.5654, 0.25]], "relaxed_in": "r²SCAN", "starting_structure": "a calculated one from the Alexandria database"}, "values": {"magnetic_order": "antiferromagnetic", "kind_of_order_is_decided_in_this_method": true, "net_moment_μB_per_formula_unit": 0.0, "site_moments_μB": {"Mn": [1.56, -1.56, 0.98, -0.98], "N2": [0.09, -0.09, 0.05, -0.05]}, "list_of_orders": [{"order": "the ground state's order (spins opposed in all of the Mn–Mn pairs at 3.58 Å, half at 4.68 Å, none at 5.12 Å, half at 6.89 Å and none at 6.97 Å)", "energy_meV_per_magnetic_atom": -283}, {"order": "spins opposed in all of the Mn–Mn pairs at 3.58 Å, half at 4.68 Å, none at 5.12 Å, half at 6.89 Å and all at 6.97 Å", "energy_meV_per_magnetic_atom": -275}, {"order": "spins opposed in all of the Mn–Mn pairs at 3.58 Å, half at 4.68 Å, all at 5.12 Å, all at 6.89 Å and none at 6.97 Å", "energy_meV_per_magnetic_atom": -274}, {"order": "spins opposed in all of the Mn–Mn pairs at 3.58 Å, half at 4.68 Å, all at 5.12 Å, none at 6.89 Å and none at 6.97 Å", "energy_meV_per_magnetic_atom": -269}, {"order": "parallel spins (1.6 μB on Mn)", "energy_meV_per_magnetic_atom": 0}]}, "ground_state": {"method": "r²SCAN", "program": "dft", "energy_above_hull_meV_per_atom": 87}, "notes_on_the_results": {"notes": ["By their coarse meshes of k-points, the list's energies can be several meV off.", "Another structure of this formula, one from the Materials Project in space group Ia-3, lies 40 meV per atom below the crystal.", "Spins are opposed in all of the Mn–Mn pairs at 3.58 Å and in half at 4.68 Å. The pairs that N bridges at over 140° are Mn–N–Mn at 3.58 Å (180°), all opposed.", "This is the lowest state found from 25 collinear starts. The list's distances and energies, per Mn, are from rougher runs with fewer k-points, on one structure close to the final one. With the two compared states relaxed and with the full k-points, this state lies 146 meV per Mn below the state without moments. The list leaves out further states, from −58 up.", "In its magnetic order, a distortion shifts atoms by up to 0.04 Å, which is averaged out in the structure that is given. Before that averaging, half of Mn has 3 N (1 at 1.67 and 2 at 1.77 Å) and half has 3 N (1 at 1.71 and 2 at 1.81 Å).", "Without a U, r²SCAN may turn an insulating nitride with moments into a metal: in our tests HSE06 opened a gap of over 0.3 eV in 12 of 40 such metals."]}}